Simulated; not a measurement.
{"formula": "V2MoO8", "space_group": "C2/m", "property": "spin–orbit splittings at the band edges", "method": {"name": "r²SCAN with spin–orbit coupling", "program": "dft", "known_error": "In our tests on 11 semiconductors with no atom heavier than tellurium, r²SCAN's split-off energies were typically 5% under the measured ones (in Carrier and Wei, arXiv:cond-mat/0403409), while its gaps are usually too narrow, and its spin splittings have had only one test against measurement (Sakano et al., arXiv:1205.3005)."}, "notes": ["The bands, and so the gap, were made self-consistent with spin–orbit coupling, with no atom moved.", "The crystal has an inversion, which with time reversal keeps every level twofold, so no band's spins are split.", "Coordinates of k are in the reciprocal axes of the conventional cell.", "The remaining notes are on the crystal's structure and ground state.", "A real form can lie above another if it is made at high pressure or temperature. DFT can also misrank two forms, as r²SCAN puts rutile above anatase, and hcp Co above bcc."], "caution": "The crystal's structure or ground state is in some doubt; see the notes after the results.", "values": {"r²SCAN_gap_without_the_coupling_eV": 0.11, "r²SCAN_gap_with_the_coupling_eV": 0.11, "valence_top_at": "zone-boundary point k = (0.5, 0.5, −0.5)", "conduction_bottom_at": "zone-boundary point k = (1, 0, 0)", "valence_spin_splitting_meV": 0, "valence_spin_splitting_coefficient_α_eV_Å": 0, "conduction_spin_splitting_meV": 0, "conduction_spin_splitting_coefficient_α_eV_Å": 0}, "structure": {"cell": {"a": 19.188, "b": 3.71, "c": 3.857, "beta": 90.21}, "sites": [["V", "4i", 0.1896, 0, 0.091], ["Mo", "2a", 0, 0, 0], ["O", "2b", 0, 0.5, 0], ["O", "2c", 0, 0, 0.5], ["O", "4i", 0.0987, 0, 0.0045], ["O", "4i", 0.189, 0, 0.5026], ["O", "4i", 0.2913, 0, 0.9935]], "relaxed_in": "r²SCAN", "starting_structure": "a calculated one from the Materials Project"}, "ground_state": {"method": "r²SCAN", "program": "dft", "energy_above_hull_meV_per_atom": 72, "magnetic_order": "none"}, "notes_on_the_results": {"notes": ["Without the coupling, neither edge is a threefold level that lies clear of the other bands, so no split-off energy is given.", "The remaining notes are on the crystal's structure and ground state.", "Another structure of this formula, one from the Materials Project in space group Cm, lies 48 meV per atom below the crystal.", "In r²SCAN, a gap as narrow as this crystal's is often half the real one, or less."]}, "run_times": {"this_property": ["r²SCAN+SOC single point with band energies (11 atoms, 100 k-points, with a search for the band edges): 2.3 min on 16 vCPUs (AMD EPYC)."]}}